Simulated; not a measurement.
{"formula": "Bi7Ta3O18", "space_group": "C2/m", "property": "refractive index and optical absorption", "method": {"name": "r²SCAN by independent particles, moved to HSE06's gap, without excitons, local fields, phonons or spin–orbit coupling", "program": "dft", "known_error": "In our tests on 54 crystals with direct gaps over 1.2 eV, it missed the refractive index measured below the gap by 3% on average, while Abbe numbers were about a quarter too high, and absorption near the edge was often only half the measured."}, "notes": ["If p, d or f levels of Bi form a band edge, spin–orbit coupling mixes them, which can brighten a weak or forbidden transition, though not one that parity forbids, and can shrink the spread between polarisations.", "The onsets share the error of HSE06's gap. In our tests on 25 oxides of early transition metals to which it gave 2 to 4 eV, HSE06 missed the measured gap, mostly an edge of absorption, by 0.4 eV on average, and was usually too wide.", "The remaining notes are on the crystal's structure and ground state.", "With spin–orbit coupling a gap in r²SCAN is usually too narrow, so it needn't be nearer the real one than the gap without."], "caution": "Some of these results are doubtful; see the notes after them.", "structure": {"cell": {"a": 32.29, "b": 7.612, "c": 6.66, "beta": 93.68}, "sites": [["Bi", "4i", 0.0514, 0, 0.1481], ["Bi", "4i", 0.1467, 0, 0.8189], ["Bi", "4i", 0.2482, 0, 0.5236], ["Bi", "4i", 0.3387, 0, 0.1873], ["Bi", "4i", 0.4441, 0, 0.9041], ["Bi", "8j", 0.1454, 0.2476, 0.3386], ["Ta", "4e", 0.25, 0.25, 0], ["Ta", "8j", 0.0563, 0.2498, 0.6154], ["O", "4h", 0, 0.2228, 0.5], ["O", "4i", 0.0686, 0, 0.5549], ["O", "4i", 0.1159, 0, 0.1639], ["O", "4i", 0.1689, 0, 0.5078], ["O", "4i", 0.2652, 0, 0.9594], ["O", "4i", 0.3169, 0, 0.5115], ["O", "4i", 0.3811, 0, 0.9289], ["O", "4i", 0.4516, 0, 0.3316], ["O", "8j", 0.0515, 0.1981, 0.8923], ["O", "8j", 0.0719, 0.2887, 0.3142], ["O", "8j", 0.1191, 0.2904, 0.642], ["O", "8j", 0.1902, 0.2038, 0.921], ["O", "8j", 0.2396, 0.2012, 0.2851]], "relaxed_in": "r²SCAN", "starting_structure": "a calculated one from the Materials Project"}, "values": {"refractive_index_at_long_wavelengths": 2.32, "electronic_permittivity": 5.39, "refractive_index_at_589_nm": 2.41, "refractive_index_at_589_nm_by_polarisation": {"at 27° from a": 2.37, "along b": 2.42, "at 31° from c": 2.43}, "birefringence_at_long_wavelengths": 0.055, "birefringence_at_589_nm": 0.058, "abbe_number": 21, "onset_of_direct_absorption_at_1_per_μm_eV": 4.03, "onset_above_band_gap_eV": 0.49, "onset_of_direct_absorption_at_10_per_μm_eV": 4.5, "direct_absorption_at_589_nm_per_μm": 0, "efficiency_of_an_ideal_solar_cell_0.5_μm_thick_by_direct_absorption_percent": 0.1}, "ground_state": {"method": "r²SCAN", "program": "dft", "energy_above_hull_meV_per_atom": 4, "magnetic_order": "none"}, "notes_on_the_results": {"notes": ["Every transition is moved up by 0.79 eV, which makes the least direct gap 3.68 eV, as in HSE06. The band gap in HSE06 is 3.55 eV, and without phonons nothing is absorbed between the two.", "The transition across r²SCAN's least direct gap, at Γ, is weak: its Kane energy 2|p|²/m is 0.03 eV, as a mean over polarisations. The first transition at that point whose mean Kane energy is 1 eV or more lies 1.30 eV higher.", "Direct absorption that is under 1 per μm, but can still matter in a thick piece, begins at the least direct gap of 3.68 eV.", "Some polarisation reaches 1 per μm at 3.95 eV, and at 4.12 eV all of them do, a spread of 0.17 eV. The first polarisation lies perpendicular to the bc plane and the last at 16° from c, 73° apart.", "Up to 11 eV, the mean ε₂, smoothed, has a peak of 9.8 at 6.2 eV.", "Spin–orbit coupling, which is left out, narrows the least direct gap by 0.43 eV, and may move the onsets by as much. A solar cell's efficiency could be far from this one.", "The remaining notes are on the crystal's structure and ground state.", "The ground state's band edges weren't searched for again with spin–orbit coupling, so its gap with that may be too wide.", "Without spin–orbit coupling, a wide gap in r²SCAN of an oxide of Bi is typically within about 10% of the measured edge of absorption."]}, "run_times": {"this_property": ["HSE06 single point with band energies (56 atoms, 12 k-points, bands at 1 k-point): 47 s on 32 vCPUs (AMD EPYC).", "r²SCAN single point with independent-particle optics, 2 runs (56 atoms, 25 k-points): 40 s (1 k-point for the optics, 119 empty bands) and 20 min (202 empty bands) on 16 vCPUs (AMD EPYC).", "Together these used 5.9 vCPU-hours."]}}